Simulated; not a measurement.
{"material": "amorphous SiO₂/largely crystalline HfO₂ with an oxide layer of 50% P and 50% W", "family": "dipole layers between amorphous silica and largely crystalline hafnia", "design": {"dopant": "W", "codopant": "P", "share": 50}, "added_cations_1e14_per_cm2": {"P": 3.63, "W": 3.63}, "method": "Learned potentials made this structure. NEP89 quenched the two films, and PET-MAD relaxed them, and then, with every mass set to 25 u, melted the middle of the stack at 5000 K, held it at 3200 K for 4.5 ps, cooled it to 1400 K in 9 ps and then to 100 K, and relaxed it. r²SCAN at 500 eV (PAW, Γ point, dipole correction) then relaxed it for up to 12 steps, towards 0.12 eV/Å. Atoms tagged 0 stayed where the potentials put them, and those tagged 2 moved as one body. The undoped stacks' and crystalline oxides' values were calculated beforehand in the DFT code, with the same PAW files. A threshold shift is the vacuum step of a blank, which is the same stack with a layer of HfO₂, less this stack's. In trials with P alone, no chain of bonds joined the silica to the hafnia in 3 of 16 cells. The shift of such a cell is that of two separate faces with the oxide between them, and not of a bonded gate stack.", "check_against_measurements": "This method missed its check: for six elements, differences between mean shifts were 0.32 V off, where 0.25 was allowed and predicting no change gives 0.44. That supports a large change's direction, and not its size. The other quantities are unchecked. No measured shift was compared for P. No measured shift was compared for W.", "limits": "There is no silicon channel, gate metal or fixed charge, and the layer was put at the interface by hand. The potentials have no explicit long-range electrostatics. PET-MAD's energies favour large dipoles more than r²SCAN's do, so it probably exaggerates differences between layers. The slab's free faces can set its gap. The melt's height is fixed by an assumed volume for each oxide, which the added thickness mostly repeats.", "note": "This is one small glass. Its step scatters from glass to glass by 0.6 to 1.2 V, depending on the layer, so only the mean of many is a prediction. A state's shares are as the DFT code divides it among the atoms, and another division would give other shares.", "zero_of_the_shifts": "The blank only adds HfO₂ to HfO₂, which should shift nothing, yet its vacuum step lies 0.26 ± 0.05 V from that of the stack with no layer, for an unknown cause. So the zero of these shifts is unsure by about that much, and those from the blank were mostly more negative than the measured ones.", "threshold_shift_of_all_cells_V": {"mean": -0.335, "standard_error": 0.097, "cells": 124, "mean_from_the_stack_with_no_layer": -0.058}, "r2SCAN": {"vacuum_step_hafnia_less_silica_eV": -1.276, "slab_gap_eV": 3.247, "highest_filled_state_shares": {"O": 0.93, "Si": 0.0, "Hf": 0.01, "W": 0.01, "P": 0.06}, "lowest_empty_state_shares": {"O": 0.38, "Si": 0.01, "Hf": 0.06, "W": 0.54, "P": 0.01}, "threshold_shift_V": -0.565, "largest_force_left_eV_per_angstrom": 0.098, "dopants": {"P": {"effective_coordination_number": 3.86, "oxygen_bond_angstrom": 1.533, "share_of_its_oxygens_on_Si": 0.2, "share_of_its_oxygens_on_Hf": 0.33}, "W": {"effective_coordination_number": 4.46, "oxygen_bond_angstrom": 1.842, "share_of_its_oxygens_on_Si": 0.16, "share_of_its_oxygens_on_Hf": 0.37}}, "Si_O_Si_bridges": 45, "oxygens_on_one_Si": 6, "O_O_bonds": 0}, "structure_from_the_learned_potentials": {"cell_angstrom": [10.5, 10.5, 31.0], "elements": "O Si O Si O O Si Si O Si O Si O O O O Si O O O O Si Si O O O Si O O O O O Si O O O O Si O O O O Si O O Si Si Si O O O Si O O Si O O O O O O Si Si O O O O O Si Si Si Si O Hf O O Hf O O O Hf Hf O O O Hf O Hf O Hf O O Hf O O O O Hf O O O O O Hf Hf O O Hf Hf O O Hf Hf O Hf O O Hf O O O O O O O O Hf O Hf O Hf O O O O O O Hf O O O Hf Hf Hf O O W P O P O O O O P O W O O O O O O O O O O P W O W O O O", "tags": "001110000111110001010111100110010101011101101011111100110110000000000011112222222112121111212222121111112121222222222121111222211122121211112111111111111111111111111111111111", "positions_angstrom": [[10.264, 2.8, 5.65], [2.263, 7.018, 7.194], [4.737, 5.535, 12.906], [7.314, 1.148, 12.409], [3.27, 8.803, 10.617], [3.798, 2.827, 8.439], [10.419, 5.594, 7.69], [8.931, 3.667, 6.158], [3.517, 6.931, 6.191], [5.381, 6.93, 13.413], [4.839, 1.397, 10.232], [3.878, 2.66, 10.036], [7.815, 4.787, 12.416], [5.659, 9.382, 10.925], [2.628, 7.058, 8.774], [5.298, 7.05, 8.015], [6.586, 6.3, 8.607], [8.908, 1.142, 12.555], [7.691, 7.498, 8.672], [8.838, 6.714, 10.886], [1.378, 5.684, 7.011], [9.978, 1.615, 11.449], [4.31, 9.181, 11.759], [9.305, 2.356, 10.15], [0.363, 0.313, 11.05], [4.754, 1.205, 6.498], [3.985, 2.627, 6.835], [7.169, 0.792, 10.826], [0.4, 2.682, 12.22], [5.816, 10.239, 8.468], [1.142, 0.468, 6.28], [4.407, 8.122, 12.934], [9.658, 3.0, 8.72], [3.894, 0.108, 12.429], [2.437, 2.69, 6.286], [2.553, 4.154, 12.665], [10.167, 6.987, 8.466], [7.475, 6.083, 11.513], [4.322, 4.071, 10.716], [5.441, 7.091, 15.023], [7.506, 3.908, 5.372], [0.914, 8.123, 10.623], [5.893, 0.204, 10.02], [3.308, 9.922, 7.59], [6.518, 4.271, 14.928], [5.055, 7.336, 6.428], [0.323, 9.549, 10.064], [9.049, 7.561, 9.512], [6.523, 5.802, 10.182], [6.682, 2.571, 12.81], [9.282, 9.135, 9.792], [3.63, 5.027, 11.852], [1.452, 8.335, 6.686], [1.031, 9.946, 8.686], [2.384, 7.504, 10.298], [2.511, 2.265, 10.816], [5.306, 8.948, 6.204], [2.813, 6.261, 11.207], [6.774, 7.094, 12.59], [5.923, 6.235, 5.562], [10.247, 4.506, 8.872], [1.723, 9.815, 7.265], [6.281, 4.722, 6.133], [6.855, 5.044, 7.623], [4.933, 3.802, 6.205], [8.547, 2.899, 7.541], [9.44, 5.187, 6.468], [0.447, 2.175, 8.135], [0.943, 2.064, 6.565], [4.836, 10.209, 7.162], [1.99, 2.709, 12.295], [7.382, 3.799, 13.633], [0.076, 0.266, 15.954], [0.845, 9.317, 20.121], [0.617, 6.4, 25.564], [0.612, 8.842, 25.626], [9.366, 2.454, 25.203], [2.363, 6.45, 23.606], [4.112, 6.399, 25.563], [2.364, 1.202, 23.622], [2.363, 7.696, 25.195], [0.17, 3.858, 20.195], [9.563, 5.47, 19.677], [9.363, 9.174, 23.813], [6.048, 5.284, 19.653], [5.866, 2.454, 25.204], [4.198, 10.439, 21.922], [4.201, 9.417, 19.886], [2.577, 4.606, 16.162], [2.155, 6.422, 21.409], [5.86, 6.454, 23.605], [2.374, 1.513, 16.823], [0.616, 5.037, 24.088], [2.364, 3.92, 23.806], [7.614, 8.842, 25.628], [0.614, 3.599, 25.622], [7.579, 0.344, 21.964], [9.364, 7.698, 25.196], [9.337, 10.068, 20.265], [2.516, 0.136, 19.929], [5.583, 8.048, 20.486], [0.835, 2.46, 21.522], [4.079, 5.708, 21.884], [9.193, 6.58, 21.424], [4.114, 10.289, 24.104], [0.793, 2.706, 18.658], [9.366, 6.45, 23.609], [9.238, 6.661, 18.012], [7.615, 10.29, 24.106], [5.865, 3.925, 23.809], [7.615, 1.157, 25.581], [2.364, 2.452, 25.204], [0.614, 10.289, 24.105], [9.368, 3.92, 23.804], [7.617, 5.036, 24.085], [0.617, 1.155, 25.58], [4.112, 8.84, 25.624], [9.513, 1.175, 21.519], [4.115, 1.154, 25.579], [6.123, 2.816, 20.034], [0.477, 5.199, 21.933], [7.663, 7.897, 21.996], [4.024, 2.52, 21.588], [5.865, 9.178, 23.816], [7.618, 3.599, 25.619], [5.864, 1.206, 23.622], [5.863, 7.696, 25.195], [0.532, 5.504, 14.775], [7.463, 9.195, 20.527], [9.036, 2.744, 20.509], [4.114, 5.036, 24.087], [2.363, 9.175, 23.813], [7.634, 5.275, 21.969], [9.365, 1.201, 23.623], [0.251, 8.058, 18.579], [7.612, 6.402, 25.559], [2.702, 8.06, 20.31], [2.481, 1.351, 21.566], [0.411, 7.712, 21.358], [4.217, 3.903, 18.685], [4.113, 3.597, 25.62], [5.688, 1.436, 21.473], [5.961, 6.337, 21.455], [2.924, 5.278, 17.994], [0.727, 5.489, 17.366], [4.246, 6.648, 17.423], [0.719, 1.715, 17.089], [5.724, 3.909, 19.051], [8.347, 7.597, 19.6], [1.025, 4.793, 15.945], [1.837, 8.46, 16.464], [2.556, 9.877, 14.477], [9.488, 8.011, 16.43], [2.483, 1.747, 13.528], [6.007, 0.453, 14.961], [1.981, 5.219, 19.802], [5.379, 7.934, 16.725], [5.936, 0.062, 19.981], [6.453, 3.647, 17.714], [5.865, 9.596, 15.655], [0.528, 0.016, 18.292], [6.724, 1.509, 15.717], [0.743, 10.448, 21.945], [0.526, 3.282, 16.019], [4.548, 1.0, 14.644], [4.636, 9.129, 17.927], [8.527, 5.036, 16.872], [3.276, 0.452, 13.827], [7.818, 3.48, 16.317], [6.904, 7.487, 17.383], [0.341, 9.136, 16.891], [6.648, 0.12, 13.542], [8.911, 2.329, 17.081], [8.633, 3.271, 14.589]]}, "structure_after_r2SCAN": {"cell_angstrom": [10.5, 10.5, 31.0], "elements": "O Si O Si O O Si Si O Si O Si O O O O Si O O O O Si Si O O O Si O O O O O Si O O O O Si O O O O Si O O Si Si Si O O O Si O O Si O O O O O O Si Si O O O O O Si Si Si Si O Hf O O Hf O O O Hf Hf O O O Hf O Hf O Hf O O Hf O O O O Hf O O O O O Hf Hf O O Hf Hf O O Hf Hf O Hf O O Hf O O O O O O O O Hf O Hf O Hf O O O O O O Hf O O O Hf Hf Hf O O W P O P O O O O P O W O O O O O O O O O O P W O W O O O", "tags": "001110000111110001010111100110010101011101101011111100110110000000000011112222222112121111212222121111112121222222222121111222211122121211112111111111111111111111111111111111", "positions_angstrom": [[10.264, 2.8, 5.65], [2.263, 7.018, 7.194], [4.786, 5.56, 12.82], [7.415, 1.108, 12.282], [3.24, 8.828, 10.575], [3.798, 2.827, 8.439], [10.419, 5.594, 7.69], [8.931, 3.667, 6.158], [3.517, 6.931, 6.191], [5.395, 6.966, 13.326], [5.003, 1.492, 10.241], [3.948, 2.676, 10.028], [7.843, 4.811, 12.304], [5.64, 9.412, 10.9], [2.628, 7.058, 8.774], [5.298, 7.05, 8.015], [6.586, 6.3, 8.607], [8.991, 1.121, 12.523], [7.691, 7.498, 8.672], [8.858, 6.759, 10.868], [1.378, 5.684, 7.011], [10.051, 1.621, 11.424], [4.285, 9.207, 11.708], [9.328, 2.354, 10.151], [0.428, 0.316, 11.037], [4.754, 1.205, 6.498], [3.985, 2.627, 6.835], [7.31, 0.676, 10.723], [0.467, 2.708, 12.166], [5.816, 10.239, 8.468], [1.142, 0.468, 6.28], [4.388, 8.129, 12.86], [9.658, 3.0, 8.72], [3.873, 0.132, 12.374], [2.437, 2.69, 6.286], [2.639, 4.123, 12.657], [10.167, 6.987, 8.466], [7.492, 6.133, 11.469], [4.329, 4.124, 10.652], [5.459, 7.115, 14.928], [7.506, 3.908, 5.372], [0.899, 8.117, 10.62], [5.947, 0.215, 9.997], [3.308, 9.922, 7.59], [6.528, 4.174, 14.736], [5.055, 7.336, 6.428], [0.332, 9.55, 10.06], [9.056, 7.588, 9.492], [6.516, 5.823, 10.172], [6.754, 2.542, 12.578], [9.291, 9.16, 9.765], [3.648, 5.046, 11.813], [1.452, 8.335, 6.686], [1.031, 9.946, 8.686], [2.369, 7.509, 10.292], [2.617, 2.22, 10.835], [5.306, 8.948, 6.204], [2.793, 6.269, 11.206], [6.799, 7.146, 12.54], [5.923, 6.235, 5.562], [10.247, 4.506, 8.872], [1.723, 9.815, 7.265], [6.281, 4.722, 6.133], [6.855, 5.044, 7.623], [4.933, 3.802, 6.205], [8.547, 2.899, 7.541], [9.44, 5.187, 6.468], [0.447, 2.175, 8.135], [0.943, 2.064, 6.565], [4.836, 10.209, 7.162], [2.053, 2.69, 12.284], [7.402, 3.766, 13.443], [0.097, 0.235, 15.539], [0.844, 9.215, 19.705], [0.607, 6.309, 25.163], [0.602, 8.75, 25.225], [9.356, 2.362, 24.802], [2.353, 6.358, 23.205], [4.102, 6.307, 25.162], [2.354, 1.11, 23.221], [2.353, 7.604, 24.794], [0.197, 3.733, 19.825], [9.589, 5.332, 19.317], [9.353, 9.083, 23.412], [6.043, 5.227, 19.268], [5.856, 2.362, 24.802], [4.181, 10.344, 21.538], [4.155, 9.356, 19.582], [2.628, 4.6, 15.732], [2.152, 6.326, 21.022], [5.85, 6.362, 23.204], [2.474, 1.452, 16.472], [0.606, 4.945, 23.686], [2.354, 3.828, 23.405], [7.604, 8.75, 25.227], [0.604, 3.507, 25.221], [7.572, 0.213, 21.543], [9.354, 7.606, 24.795], [9.345, 9.982, 19.816], [2.468, 0.055, 19.573], [5.562, 7.963, 20.089], [0.813, 2.369, 21.179], [4.078, 5.614, 21.493], [9.195, 6.479, 21.025], [4.104, 10.197, 23.703], [0.912, 2.621, 18.296], [9.356, 6.358, 23.208], [9.433, 6.529, 17.672], [7.605, 10.198, 23.705], [5.855, 3.833, 23.408], [7.605, 1.065, 25.18], [2.354, 2.36, 24.803], [0.604, 10.197, 23.703], [9.358, 3.828, 23.403], [7.607, 4.944, 23.684], [0.607, 1.063, 25.179], [4.102, 8.749, 25.223], [9.493, 1.056, 21.106], [4.105, 1.063, 25.178], [6.152, 2.779, 19.746], [0.476, 5.097, 21.544], [7.654, 7.812, 21.55], [4.019, 2.402, 21.183], [5.855, 9.087, 23.415], [7.608, 3.507, 25.217], [5.854, 1.114, 23.221], [5.853, 7.605, 24.794], [0.493, 5.41, 14.417], [7.462, 9.069, 20.046], [9.06, 2.615, 20.07], [4.104, 4.944, 23.686], [2.353, 9.083, 23.412], [7.622, 5.19, 21.574], [9.355, 1.109, 23.222], [0.43, 7.952, 18.109], [7.602, 6.31, 25.158], [2.704, 7.984, 20.002], [2.458, 1.271, 21.182], [0.403, 7.604, 20.936], [4.256, 3.788, 18.315], [4.103, 3.506, 25.219], [5.693, 1.322, 21.076], [5.951, 6.264, 21.066], [2.944, 5.151, 17.625], [0.766, 5.363, 16.992], [4.095, 6.683, 17.22], [0.816, 1.626, 16.731], [5.747, 3.828, 18.721], [8.472, 7.492, 19.201], [1.072, 4.702, 15.547], [1.509, 8.212, 15.706], [2.944, 9.929, 14.639], [9.257, 8.055, 16.214], [2.459, 1.701, 13.534], [6.089, 0.511, 14.805], [1.99, 5.133, 19.415], [5.146, 8.075, 16.534], [5.916, -0.025, 19.564], [6.525, 3.53, 17.433], [5.795, 9.694, 15.49], [0.601, -0.089, 17.848], [6.903, 1.482, 15.574], [0.717, 10.345, 21.55], [0.627, 3.185, 15.641], [4.721, 1.234, 14.425], [4.21, 9.256, 17.565], [8.532, 5.035, 16.577], [3.418, 0.524, 13.82], [7.9, 3.419, 16.074], [6.592, 7.861, 17.401], [0.241, 9.068, 16.428], [6.725, 0.109, 13.414], [9.055, 2.336, 16.84], [8.687, 3.242, 14.347]]}, "run_times": ["melt and quench of 2 cells with the learned potential PET-MAD, 64 runs (174 atoms): 2,220 to 6,675 s each on 4 vCPUs (AMD EPYC, Intel Xeon).", "r²SCAN relaxation, 128 runs (174 atoms): 137 to 687 s each on 16 vCPUs (AMD EPYC, Intel Xeon).", "HSE06 single point, 4 runs (174 atoms): 412 to 804 s each on 16 vCPUs (AMD EPYC, Intel Xeon)."]}